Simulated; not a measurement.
{"formula": "BiTi4S8", "space_group": "C2", "property": "electric field gradients and quadrupole couplings", "method": {"name": "r²SCAN", "program": "dft", "known_error": "In our tests on 74 crystals, none a known magnet or with a U, 83 quadrupole couplings lay typically 10% from the measured ones, but small ones can be far off, and in four salts with nearly degenerate d orbitals Fe's Mössbauer splittings were mostly 1.6 to 3 times too large."}, "notes": ["The gradients are for atoms at rest. Vzz is the tensor's principal value of largest size. A coupling is the size of eQVzz/h, for the isotope's tabulated quadrupole moment Q (Stone, IAEA, INDC(NDS)-0833, 2021, and for Bi arXiv:2503.19488). A site's number counts its element's sites in the structure's order. The gradients are calculated with harder PAW data than usual, which can change the gradients at elements other than Bi by about a tenth.", "Spin–orbit coupling is left out, which can move the gradients at and beside Bi. In our tests it moved some heavy elements' by next to nothing, and Bi's in Bi₂Se₃ by over half.", "The gradients are those of the magnetic state, whose order, uneven filling of the orbitals or slight distortion can give a site a gradient or an asymmetry that the structure's symmetry forbids. Where it makes a site's atoms differ, the largest is given. An NQR line leaves out the hyperfine field of that order, which would split it.", "The remaining notes are on the crystal's structure and ground state.", "Without spin–orbit coupling, the gap in r²SCAN of a compound of Pb, Bi or Po can be far wider than the real one, as it is in PbTe and Bi₂Te₃.", "With spin–orbit coupling a gap in r²SCAN is usually too narrow, so it needn't be nearer the real one than the gap without.", "r²SCAN can choose the wrong magnetic order, or give one to a crystal that really has none."], "caution": "Some of these results are doubtful; see the notes after them.", "values": {"sites": {"Bi": {"Vzz_1e21_V_per_m2": -9.34, "asymmetry": 0.6, "Vzz_axis": "at 35° to its shortest bond (to S)", "isotope": "209Bi", "quadrupole_coupling_size_MHz": 95.3, "highest_NQR_line_MHz": 15.4}, "Ti1": {"Vzz_1e21_V_per_m2": -1.95, "asymmetry": 0.43, "isotope": "49Ti", "quadrupole_coupling_size_MHz": 11.6, "highest_NQR_line_MHz": 2.44}, "Ti2": {"Vzz_1e21_V_per_m2": 2.17, "asymmetry": 0.49, "isotope": "49Ti", "quadrupole_coupling_size_MHz": 12.9, "highest_NQR_line_MHz": 2.7}, "Ti3": {"Vzz_1e21_V_per_m2": -2.17, "asymmetry": 0.86, "isotope": "49Ti", "quadrupole_coupling_size_MHz": 13.0, "highest_NQR_line_MHz": 2.56}, "S1": {"Vzz_1e21_V_per_m2": 2.87, "asymmetry": 0.33, "isotope": "33S", "quadrupole_coupling_size_MHz": 4.82, "highest_NQR_line_MHz": 2.46}, "S2": {"Vzz_1e21_V_per_m2": 6.29, "asymmetry": 0.15, "isotope": "33S", "quadrupole_coupling_size_MHz": 10.5, "highest_NQR_line_MHz": 5.29}, "S3": {"Vzz_1e21_V_per_m2": -1.34, "asymmetry": 0.39, "isotope": "33S", "quadrupole_coupling_size_MHz": 2.24, "highest_NQR_line_MHz": 1.15}, "S4": {"Vzz_1e21_V_per_m2": 4.84, "asymmetry": 0.24, "isotope": "33S", "quadrupole_coupling_size_MHz": 8.13, "highest_NQR_line_MHz": 4.1}}}, "structure": {"cell": {"a": 12.033, "b": 7.007, "c": 7.766, "beta": 121.29}, "sites": [["Bi", "2a", 0, 0, 0], ["Ti", "2b", 0, 0.4874, 0.5], ["Ti", "2b", 0, 0.9308, 0.5], ["Ti", "4c", 0.2423, 0.6876, 0.4944], ["S", "4c", 0.007, 0.7037, 0.2666], ["S", "4c", 0.0143, 0.2033, 0.3032], ["S", "4c", 0.2375, 0.9398, 0.7076], ["S", "4c", 0.2381, 0.4447, 0.7161]], "relaxed_in": "r²SCAN", "starting_structure": "a calculated one from the Alexandria database"}, "ground_state": {"method": "r²SCAN", "program": "dft", "energy_above_hull_meV_per_atom": 56, "magnetic_order": "antiferromagnetic"}, "notes_on_the_results": {"notes": ["By Löwdin's projections, Bi's p orbital along the axis of Vzz holds 0.68 electrons, and the two across it 0.66 each on average. These counts move charge from anions to cations, so they compare only between sites with like neighbours, and to about 0.03 electron. In our tests an imbalance of under 0.2 electron followed the gradient poorly.", "Where the asymmetry is near 1, Vzz's sign and axis say little.", "The remaining notes are on the crystal's structure and ground state.", "The crystal's relaxation began in space group R-3m with 13 atoms in the primitive cell, and didn't keep that symmetry.", "Against the structure on which the magnetic orders were first compared, the lowest one's relaxation strains the crystal by up to 1.5% and shifts atoms by up to 0.33 Å."]}, "run_times": {"this_property": ["r²SCAN single point with electric field gradients (26 atoms, 200 k-points, spin-polarised, 800 eV cutoff): 15 min on 16 vCPUs (AMD EPYC).", "r²SCAN single point (26 atoms, 200 k-points, spin-polarised): 3.0 min on 16 vCPUs (AMD EPYC).", "Together these used 4.9 vCPU-hours."]}}